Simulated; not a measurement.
{"series": "CCHCO* → CHC* + CO* on Ir(111)", "what_changes": "the layer that covers the face", "about": "These values are gathered from the members' own records, and the series may have further members that aren't given here. A pair of members is compared in the methods that have both. The methods disagree on it if two put it in opposite orders, each by more than any stated margin, and it's otherwise too close to tell if one is within that margin. Signs are counted likewise. A percentage is null where the mean size is within the margin. Agreement between methods doesn't show that they're right.", "quantities": [{"quantity": "the top above the reactants, in eV", "methods_and_checks": ["Plane-wave PAW DFT. rev-vdW-DF2 made the structures and vibrations, from starts that learned potentials proposed, and r²SCAN+rVV10, optB88-vdW and RPBE are single points on those structures. optB88-vdW is close kin to rev-vdW-DF2, so their agreement shows little. RPBE has no dispersion, so it binds large fragments too weakly, to the slab and to each other. A star marks what is adsorbed. Energies are electronic, with no zero-point energy unless they say so. PET-MAD ran with D3 dispersion. A covered cell keeps its whole layer, and no barrier to getting through that is counted. Against 15 barriers of small molecules on Ru, Rh, Ir and NiAl, derived from measurements (three are those of functionals that match molecular beams, one of them RPBE), the mean absolute error was 0.41 eV (46% of the mean size) in rev-vdW-DF2, 0.50 (55%) in r²SCAN+rVV10, 0.35 (39%) in optB88-vdW and 0.16 (18%) in RPBE. On average rev-vdW-DF2 put the 7 from the gas 0.56 eV (77%) too low, the 5 splittings on the surface 0.29 eV (31%) too low and the 3 recombinations 0.28 eV (22%) too high. In rev-vdW-DF2, 29 differences between them of over 0.2 eV (0.87 on average) were 58% off, and 86% had the right sign. So rev-vdW-DF2 missed our pass mark (0.2 eV and 25%, with differences under 50% off and 85% right in sign). RPBE met it. Trends between faces are barely tested. No measured case had a halogen, a precursor or a large ligand, or was on Mo or a silicide. That check is of clean faces. Among spectators only two values were checked, water's binding among O on Ru and CO's barrier to burning among O on Rh (with 0.44 of a layer, against the measured 0.5), and the mean absolute error was 0.18 eV (20% of the mean size) in rev-vdW-DF2, 0.33 (37%) in r²SCAN+rVV10, 0.18 (21%) in optB88-vdW and 0.27 (30%) in RPBE. These are too few for a pass."], "members": [{"member": "none", "rev-vdW-DF2": 0.69, "r²SCAN+rVV10": 0.68, "optB88-vdW": 0.67, "RPBE": 0.69}, {"member": "CH3C*, 5 in the cell, or 4.8 a nm²", "rev-vdW-DF2": 0.92, "r²SCAN+rVV10": 0.92, "optB88-vdW": 0.89, "RPBE": 0.87}], "agreement": {"margin": 0.05, "all methods but RPBE": {"on_each_member's_sign": {"agree": 2, "disagree": 0}, "on_each_pair's_order": {"agree": 1, "disagree": 0}}, "all methods": {"on_each_member's_sign": {"agree": 2, "disagree": 0}, "on_each_pair's_order": {"agree": 1, "disagree": 0}}, "r²SCAN+rVV10 against rev-vdW-DF2": {"on_each_member's_sign": {"agree": 2, "disagree": 0}, "on_each_pair's_order": {"agree": 1, "disagree": 0}, "mean_difference": -0.005, "mean_absolute_difference_as_percent_of_the_mean_size": 0.6, "mean_absolute_difference_in_changes_between_members_as_percent_of_their_mean_size": 4.3}, "optB88-vdW against rev-vdW-DF2": {"on_each_member's_sign": {"agree": 2, "disagree": 0}, "on_each_pair's_order": {"agree": 1, "disagree": 0}, "mean_difference": -0.025, "mean_absolute_difference_as_percent_of_the_mean_size": 3.1, "mean_absolute_difference_in_changes_between_members_as_percent_of_their_mean_size": 4.3}, "RPBE against rev-vdW-DF2": {"on_each_member's_sign": {"agree": 2, "disagree": 0}, "on_each_pair's_order": {"agree": 1, "disagree": 0}, "mean_difference": -0.025, "mean_absolute_difference_as_percent_of_the_mean_size": 3.1, "mean_absolute_difference_in_changes_between_members_as_percent_of_their_mean_size": 21.7}}}]}